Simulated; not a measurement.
{"formula": "EuWO4", "space_group": "I4_1/a", "property": "the electronic and static permittivities, Born charges and optical vibrations at Γ", "method": {"name": "the dielectric response, starting from the crystal as relaxed in B3LYP", "program": "our DFT code", "run_in": "B3LYP", "as_run": ["Our DFT code calculated the response to a field and the vibrations at Γ by perturbation theory in B3LYP, for the relaxed crystal, in its magnetic order. The force constants come from a coarser k-mesh than usual, on which soft polar vibrations come out too soft."], "by_quantity": ["birefringence: B3LYP, of the electrons alone, at long wavelengths; in size", "refractive index: B3LYP, of the electrons alone, at long wavelengths"], "in_general": "Perturbation theory gives the electronic permittivity and, except in most magnets, the Born charges. Where it can't take the ground state's functional, another stands in. Harmonic vibrations give the ions' part. Against measurements, r²SCAN's electronic permittivity was typically 5% off (HSE06's 2%), at worst 31% high or 66% low, and the top frequency 3%. Across 120 crystals, r²SCAN's static permittivity was typically 4% off below 20, and 21% above. Our DFT code gives the electrons' response and force constants. A repeat uses VASP. Our own scripts take slopes where runs give only forces or Berry phases, impose symmetry and sum rules, find the modes, and apply Gonze and Lee's formulas."}, "notes": ["Our DFT code calculated the response to a field and the vibrations at Γ by perturbation theory in B3LYP, for the relaxed crystal, in its magnetic order. The force constants come from a coarser k-mesh than usual, on which soft polar vibrations come out too soft."], "structure": {"origin_choice": 2, "cell": {"a": 5.495, "c": 12.127}, "sites": [["Eu", "4a", 0, 0.25, 0.125], ["W", "4b", 0, 0.25, 0.625], ["O", "16f", 0.1366, 0.0146, 0.7062]], "relaxed_in": "B3LYP", "starting_structure": "a calculated one from the Open Quantum Materials Database"}, "values": {"electronic_permittivity": 3.76, "static_permittivity": 9.6, "refractive_index": 1.938, "birefringence": 0.021, "lowest_optical_vibration_at_Γ_in_cm⁻¹": 77, "highest_vibration_at_Γ_without_the_longitudinal_shift_in_cm⁻¹": 918, "highest_vibration_at_Γ_with_the_longitudinal_shift_in_cm⁻¹": 918}, "notes_on_the_results": {"notes": ["Electronic permittivity ε∞, with the ions held: 3.78 in the plane of a and b and 3.70 along c, with a mean of 3.76. Well below the gap and above the vibrations, the mean gives a refractive index of 1.938, and the birefringence is 0.021, with the lower index for a field along c.", "Born charges in e, as means over directions: Eu +2.83, W +4.44, O −1.82 (principal values −3.29, −1.17 and −1.00).", "Static permittivity, with the ions free and the cell held: 10.1 in the plane of a and b and 8.79 along c, with a mean of 9.65. Of the 5.89 that the ions add to the mean, 3.00 comes from the vibration at 110 cm⁻¹ (kinetic energy 62% Eu, 27% W and 11% O), 0.90 from that at 106 cm⁻¹ (61% Eu and 33% W) and 0.60 from that at 792 cm⁻¹ (87% O and 13% W). The polar vibrations' mean frequency, weighted by what each adds and taken over inverse squares, is 130 cm⁻¹.", "Optical vibrations at Γ, without the longitudinal shift, run from 77 to 918 cm⁻¹, and number 33. The lowest one's kinetic energy is 69% W, 18% Eu and 13% O, and the highest one's 100% O. With the field that a long polar wave brings, the polar vibrations reach 886 cm⁻¹ at most, so the highest frequency is still the 918 of one that isn't polar."]}, "run_times": {"this_calculation": ["Our DFT code, B3LYP DFPT Γ-point phonons with their ground state (12 atoms, 3×3×3 k-mesh, spin-polarised): 9.9 min on 16 vCPUs (Intel Xeon).", "Our DFT code, B3LYP single point (12 atoms, 4×4×4 k-mesh, spin-polarised): 78 s on 16 vCPUs (AMD EPYC).", "Our DFT code, B3LYP DFPT permittivity and Born charges with their ground state (12 atoms, 4×4×4 k-mesh, spin-polarised): 6.9 min on 32 vCPUs (AMD EPYC).", "Together these used 6.7 vCPU-hours."]}}